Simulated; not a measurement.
{"fragment": "SiCl4", "formula": "SiCl4", "covered_by": "iPr-amd*, 2 in the cell, or 1.3 a nm²", "abbreviations": {"iPr-amd": "N,N'-diisopropylacetamidinate, C8H17N2"}, "face": "NiSi(111)", "about": "Part of a network of reactions for the thermal atomic layer deposition of NiSi on itself. The slab was cut from the crystal at rev-vdW-DF2's lattice (a = 5.156, b = 3.364, c = 5.600 Å), and is 8.2 Å thick, with its lowest 57% of atoms held and Ni and Si outermost. In rev-vdW-DF2 it had the lowest surface energy, by only 1 to 3%, of 39 endings of 9 low-index faces that aren't polar, each in its smallest cell, at chemical potentials midway between those of the film's equilibria with its two neighbouring solids. In rev-vdW-DF2's tests of this slab with Cl, CO and an adatom, a finer k-mesh than the energies' moved an energy of adsorption by up to 0.01 eV (0.8%), a wider cell (where the site was the same) by 0.009 eV (0.7%), and more held layers by 0.03 eV (2.3%), where the percentages are of those energies' mean size.", "method": "Plane-wave PAW DFT in our DFT code. rev-vdW-DF2 made the structures and vibrations, from starts that learned potentials proposed, and r²SCAN+rVV10, optB88-vdW and RPBE are single points on those structures. optB88-vdW is close kin to rev-vdW-DF2, so their agreement shows little. RPBE has no dispersion, so it binds large fragments too weakly, to the slab and to each other. A star marks what is adsorbed. Energies are electronic, with no zero-point energy unless they say so. PET-MAD ran with D3 dispersion. The slab is Ni56Si64, with its lowest 68 atoms held, in a cell of 1.54 nm² by 27.5 Å, with a dipole correction. Its k-mesh is 2×2 shifted for structures and 3×3 shifted for energies, which are extrapolated from a Gaussian smearing of 0.2 eV. Each energy had a search for lower electronic states. rev-vdW-DF2's also tested for a magnet, and the other methods have spin only where it found one. In a bond or a structure the slab's atoms are marked (s) and the layer's (l), and z is from the slab's highest atom under the layer alone. Atoms count as bonded within 1.22 times the sum of their covalent radii plus 0.1 Å, and hollows of different stacking aren't told apart. Wavenumbers are with the slab held still, so by the reduced mass the stretch of a bond to one of its atoms is too low, by up to about half where that atom is much the lighter. The layer is held still too, so the stretch of a heavy atom's bond to one of its light atoms can be several times too low. The layer's copies are spectators, and whatever the equation names is added to them. Every structure has that same count, which stay whole on the slab but are arranged anew, and its energy is taken against the layer alone, as its own search arranged it, which needn't be the lowest way. What is added can squeeze the spectators into the rest of a small cell, which can cost more than on a wide face at this coverage. Only a metal atom that is added, bare or in a complex, may bond to spectators, and not if one of its ligands is their like. Any other bond to one counts as another species, and so as another step. Whether such a layer would form, or last at a process's temperature, isn't tested here.", "the_layer_alone_in_rev-vdW-DF2": {"copies_by_their_bonds": {"N to 1 Ni; N to 1 Si": 2}}, "known_errors": ["Against 9 binding energies of H, O and small molecules on Ru, Rh and Ir, derived from measurements, the mean absolute error was 0.33 eV (29% of the mean size) in rev-vdW-DF2, 0.49 (43%) in r²SCAN+rVV10, 0.33 (29%) in optB88-vdW and 0.29 (25%) in RPBE. In rev-vdW-DF2, all of them were too strong. RPBE's error is mostly that of NH₃ and two alkanes, which it binds too weakly or not at all. In rev-vdW-DF2, 7 differences between them of over 0.2 eV (0.61 on average) were 25% off, and 100% had the right sign. So rev-vdW-DF2 missed our pass mark (0.2 eV and 25%, with differences under 50% off and 85% right in sign). Trends between faces are barely tested. No measured case had a halogen, a precursor or a large ligand, or was on Mo or a compound.", "That check is of clean faces. Among spectators only two values were checked, water's binding among O on Ru and CO's barrier to burning among O on Rh (with 0.44 of a layer, against the measured 0.5), and the mean absolute error was 0.18 eV (20% of the mean size) in rev-vdW-DF2, 0.33 (37%) in r²SCAN+rVV10, 0.18 (21%) in optB88-vdW and 0.27 (30%) in RPBE. These are too few for a pass.", "A lower arrangement may exist. A fragment that is no step's reactant has seldom had such a start.", "Of 161 random states and tops on covered faces, a search twice as long from another seed found one lower by over 0.1 eV for 29 (18%), by 1.12 eV at most, and only a higher one for 25. It found one for 1 of the 2 that had none.", "In 14 random cases with no spin in the narrower cells, VASP's r²SCAN+rVV10 gave the saddles' heights over their two ends within 0.008 eV of this program's on average (1.0% of their mean size), and 0.04 eV at worst."], "search": "The learned potential PET-MAD relaxed 56 starts, and then 32 changes to the lowest. The starts brought the free molecule down onto the layer or into a hole in it, or took its poses from the clean face, so a lower form may lie behind a barrier. Another learned potential relaxed the lowest again. DFT relaxed 4 of the proposed structures.", "reaction": "SiCl4(g) → SiCl4*", "its_energy_eV": {"covered": {"rev-vdW-DF2": -0.47, "r²SCAN+rVV10": -0.47, "optB88-vdW": -0.65, "RPBE": 0.16, "range": "0.81 eV, 185% of their mean size (0.18 eV without RPBE)", "signs": "differ, but only by RPBE's"}, "clean": {"rev-vdW-DF2": -0.41, "r²SCAN+rVV10": -0.44, "optB88-vdW": -0.52, "RPBE": 0.24}}, "rise_from_the_clean_face_eV": {"rev-vdW-DF2": -0.06, "r²SCAN+rVV10": -0.04, "optB88-vdW": -0.13, "RPBE": -0.08, "range": "0.09 eV, of values near zero (0.09 eV without RPBE)", "signs": "agree"}, "in_rev-vdW-DF2": {"bonded": "it lies clear of the slab", "bonded_on_the_clean_face": "no bond to the slab", "bonds_to_the_slab_Å": "none, and the nearest contact is 3.64 Å", "own_bonds_Å": {"Cl1–Si2": 2.04, "Si2–Cl3": 2.04, "Si2–Cl4": 2.04, "Si2–Cl5": 2.03}, "bader_charge_e": -0.04, "bader_charges_e": {"Cl1": -0.72, "Si2": 2.85, "Cl3": -0.72, "Cl4": -0.72, "Cl5": -0.73}, "work_function_eV": {"the_layer_alone": 3.34, "with_it": 3.49}, "wavenumbers_cm-1": "9 19 20 29 31 36 137 141 205 206 208 387 574 577 594", "to_the_nearest_spectators_Å": ["Cl1–H(l) 3.16", "Cl5–H(l) 3.16"], "structure_Å": "Cl1 0.00 0.00 5.39; Si2 1.85 0.79 5.03; Cl3 3.24 -0.33 6.04; Cl4 1.90 2.71 5.73; Cl5 2.26 0.77 3.05; H(l) 0.45 -2.10 3.07; H(l) 5.07 -0.58 2.49"}, "notes": ["Some of the clean face's values are from a cell of another width."], "run_times": ["a search for a fragment's layers with the learned potential PET-MAD (228 atoms): 4,192 s on 16 vCPUs (AMD EPYC).", "anneals by molecular dynamics, and relaxations with a learned potential, and not DFT (174 atoms): 88 s on one shared H100.", "relaxations with a learned potential, and not DFT, 2 runs (174 to 179 atoms): 2 s each on one shared H100.", "rev-vdW-DF2 relaxation of a slab in our DFT code, 8 runs (174 to 179 atoms): 318 to 669 s each on 16 vCPUs (AMD EPYC, Intel Xeon).", "rev-vdW-DF2 single point on a slab in our DFT code, with a search for lower electronic states, 3 runs (174 to 179 atoms): 90 to 1,047 s each on 16 vCPUs (AMD EPYC).", "a search for a fragment's poses with the learned potential PET-MAD (125 atoms): 670 s on 16 vCPUs (AMD EPYC).", "a search for a fragment's poses among spectators with the learned potential PET-MAD (179 atoms): 779 s on 16 vCPUs (AMD EPYC).", "r²SCAN+rVV10 single point on a slab in our DFT code, with a search for lower electronic states, 2 runs (174 to 179 atoms): 285 to 541 s each on 16 vCPUs (AMD EPYC).", "optB88-vdW single point on a slab in our DFT code, with a search for lower electronic states, 2 runs (174 to 179 atoms): 106 to 154 s each on 16 vCPUs (AMD EPYC).", "RPBE single point on a slab in our DFT code, with a search for lower electronic states, 2 runs (174 to 179 atoms): 115 to 269 s each on 16 vCPUs (AMD EPYC, Intel Xeon).", "rev-vdW-DF2 force constants of an adsorbate by finite differences in our DFT code (179 atoms): 885 s on 16 vCPUs (AMD EPYC)."]}